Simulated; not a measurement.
{"formula": "ScAsSe", "space_group": "Pnma", "property": "electric field gradients and quadrupole couplings", "method": {"name": "r²SCAN", "program": "dft", "known_error": "In our tests on 74 crystals, 83 quadrupole couplings of various elements lay typically 10% from the measured ones, and within 25% four times in five, though small ones can be far off."}, "notes": ["The gradients are for atoms at rest. Vzz is the tensor's principal value of largest size. A coupling is the size of eQVzz/h, for the isotope's tabulated quadrupole moment Q (Stone, IAEA, INDC(NDS)-0833, 2021)."], "caution": "Some of these results are doubtful; see the notes after them.", "structure": {"cell": {"a": 6.941, "b": 3.717, "c": 9.21}, "sites": [["Sc", "4c", 0.2229, 0.25, 0.164], ["As", "4c", 0.1069, 0.25, 0.4592], ["Se", "4c", 0.076, 0.25, 0.8462]], "relaxed_in": "r²SCAN", "starting_structure": "a calculated one from the Alexandria database"}, "values": {"sites": {"Sc": {"Vzz_1e21_V_per_m2": 0.96, "asymmetry": 0.98, "isotope": "45Sc", "quadrupole_coupling_size_MHz": 5.09, "highest_NQR_line_MHz": 0.978}, "As": {"Vzz_1e21_V_per_m2": -25.1, "asymmetry": 0.26, "Vzz_axis": "at 88° to its shortest bond (to As)", "isotope": "75As", "quadrupole_coupling_size_MHz": 189, "highest_NQR_line_MHz": 95.4}, "Se": {"Vzz_1e21_V_per_m2": -3.34, "asymmetry": 0.88}}}, "ground_state": {"method": "r²SCAN", "program": "dft", "energy_above_hull_meV_per_atom": 87, "magnetic_order": "none"}, "notes_on_the_results": {"notes": ["By Löwdin's projections, As's p orbital along the axis of Vzz holds 1.45 electrons, and the two across it 1.03 each on average. These counts move charge from anions to cations, so they compare only between sites with like neighbours, and to about 0.03 electron. In our tests such counts followed large changes of a gradient, but not always those of about 10%.", "Where the asymmetry is near 1, Vzz's sign and axis say little.", "The remaining notes are on the crystal's structure and ground state.", "Another structure of this formula, one built by analogy in space group P4/nmm, lies 24 meV per atom below the crystal.", "In r²SCAN, a gap as narrow as this crystal's is often half the real one, or less."]}, "run_times": {"this_property": ["r²SCAN single point with electric field gradients (12 atoms, 168 k-points): 18 s on 4 vCPUs (AMD EPYC).", "r²SCAN single point (12 atoms, 168 k-points): 29 s on 4 vCPUs (AMD EPYC).", "Together these used 3.1 vCPU-minutes."]}}